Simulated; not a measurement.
{"formula": "YScCu2", "space_group": "Amm2", "property": "plasma frequency and Fermi velocity", "method": {"name": "r²SCAN", "program": "The DFT code and BoltzTraP2 26.3.1", "known_error": "In our tests on 28 metals, its plasma frequencies missed the measured ones by 13% in the median and were mostly too high, most of all in the magnets Fe and FeSn, at 1.7 and 2.6 times the measured."}, "notes": ["BoltzTraP2 interpolated the bands from 1050 irreducible k-points. The sums over the Fermi surface are at 300 K, without spin–orbit coupling. The plasma frequency is Drude's, unscreened. All electrons are taken to have one mean free path λ, which isn't calculated. Correlations that make electrons heavier are left out."], "caution": "The crystal's structure or ground state is in some doubt; see the notes after the results.", "values": {"plasma_frequency_eV": 3.52, "rms_fermi_velocity_1e5_m_per_s": 3.26, "resistivity_times_mean_free_path_1e-16_ohm_m2": 13.8, "lowest_plasma_frequency_eV": 3.12, "highest_plasma_frequency_eV": 3.92, "resistivity_times_mean_free_path_along_best_axis_1e-16_ohm_m2": 11.1, "resistivity_times_mean_free_path_along_worst_axis_1e-16_ohm_m2": 18.6}, "structure": {"cell": {"a": 4.367, "b": 3.561, "c": 10.085}, "sites": [["Y", "2a", 0, 0, 0], ["Sc", "2b", 0.5, 0, 0.2802], ["Cu", "2a", 0, 0, 0.7185], ["Cu", "2b", 0.5, 0, 0.5761]], "relaxed_in": "r²SCAN", "starting_structure": "a calculated one from the Alexandria database"}, "ground_state": {"method": "r²SCAN", "program": "dft", "energy_above_hull_meV_per_atom": 46, "magnetic_order": "none"}, "notes_on_the_results": {"notes": ["The plasma frequency is 3.92 eV along b, 3.49 along a and 3.12 along c, with a root mean square of 3.52. On their own k-mesh, these sums have 0.87 states per eV and atom at the Fermi level.", "The resistivity times λ is 11.1 × 10⁻¹⁶ Ω m² along b, 13.7 along a and 18.6 along c, with a harmonic mean of 13.8.", "The remaining notes are on the crystal's structure and ground state.", "Another structure of this formula, one from Alexandria in space group P4/mmm, lies 27 meV per atom below the crystal."]}, "run_times": {"this_property": ["r²SCAN single point with band energies, 4 runs (4 atoms, 576 k-points): from 19 s (bands at 168 k-points) to 34 s (bands at 434 k-points) on 4 vCPUs (Intel Xeon), summing to 1.9 min.", "r²SCAN single point with band energies (4 atoms, 576 k-points, bands at 1,050 k-points): 22 s on 16 vCPUs (Intel Xeon).", "BoltzTraP2, band interpolation and Boltzmann transport, 3 runs (4 atoms, 5 bands): from 4 s (168 irreducible k-points) to 8 s (1,050 irreducible k-points) on 4 vCPUs (AMD EPYC), summing to 16 s.", "Together these used 15 vCPU-minutes."]}}